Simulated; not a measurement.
{"formula": "Pd3Ga7", "space_group": "Im-3m", "property": "Bader charges", "method": {"name": "r²SCAN, with Bader's analysis of the density", "program": "our DFT code", "known_error": "In our tests on over 100 crystals, our DFT code's and VASP's mean charges of an element differed by 0.01 e in the median, and by about 0.3 e at most, in perchlorates, where our DFT code's match a calculation with all the electrons."}, "notes": ["Sites are numbered by element in the order of the structure's list, and are given only where an element's atoms differ by 0.05 e or more.", "A Bader charge is not an oxidation state: in a salt it's usually smaller, and in an alloy it also counts how the atoms share the space.", "Our own script averages the atoms' charges, and gives any maximum of the density on a bond between two like atoms of a non-metal or metalloid to those atoms.", "Electrons between the atoms, as in an electride, count as an atom's unless the density has a maximum there."], "structure": {"cell": {"a": 8.78}, "sites": [["Pd", "12e", 0.3437, 0, 0], ["Ga", "12d", 0.25, 0, 0.5], ["Ga", "16f", 0.1638, 0.1638, 0.1638]], "relaxed_in": "r²SCAN", "starting_structure": "a calculated one from the Materials Project"}, "values": {"mean_charges_e": {"Pd": -0.89, "Ga": 0.38}, "charges_of_unlike_sites_e": {"Ga1": 0.48, "Ga2": 0.31}, "mean_basin_volumes_Å3": {"Pd": 19.0, "Ga": 16.0}}, "ground_state": {"method": "r²SCAN", "program": "our DFT code", "energy_above_hull_meV_per_atom": 0, "magnetic_order": "none"}, "run_times": {"this_property": ["Our DFT code, r²SCAN single point with Bader charges (20 atoms, 7×7×7 k-mesh): 47 s on 4 vCPUs (AMD EPYC)."]}}